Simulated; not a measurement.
{"formula": "CrRuIr6", "space_group": "P4/mmm", "property": "plasma frequency and Fermi velocity", "method": {"name": "r²SCAN", "program": "The DFT code and BoltzTraP2 26.3.1", "known_error": "In our tests on 28 metals, its plasma frequencies missed the measured ones by 13% in the median and were mostly too high, most of all in the magnets Fe and FeSn, at 1.7 and 2.6 times the measured."}, "notes": ["BoltzTraP2 interpolated the bands from 11034 irreducible k-points. The sums over the Fermi surface are at 300 K, without spin–orbit coupling. The plasma frequency is Drude's, unscreened. All electrons are taken to have one mean free path λ, which isn't calculated. Correlations that make electrons heavier are left out.", "These are the figures of the magnetic order that is given, and can change much with that order.", "The remaining notes are on the crystal's structure and ground state.", "r²SCAN puts the magnetic metals Cr, Fe and Co too low in energy beside many of their compounds, so one that has been made can seem unstable, most of all where that element is among its competing phases.", "r²SCAN can give a metal moments that are too large, or that the real one lacks, and can choose the wrong order."], "values": {"plasma_frequency_eV": 6.44, "rms_fermi_velocity_1e5_m_per_s": 5.36, "resistivity_times_mean_free_path_1e-16_ohm_m2": 6.97, "lowest_plasma_frequency_eV": 6.03, "highest_plasma_frequency_eV": 6.63, "resistivity_times_mean_free_path_along_best_axis_1e-16_ohm_m2": 6.71, "resistivity_times_mean_free_path_along_worst_axis_1e-16_ohm_m2": 7.55}, "structure": {"cell": {"a": 5.398, "c": 3.827}, "sites": [["Cr", "1a", 0, 0, 0], ["Ru", "1c", 0.5, 0.5, 0], ["Ir", "2f", 0, 0.5, 0], ["Ir", "4k", 0.2499, 0.2499, 0.5]], "relaxed_in": "r²SCAN", "starting_structure": "a calculated one from the Alexandria database"}, "ground_state": {"method": "r²SCAN", "program": "dft", "energy_above_hull_meV_per_atom": 19, "magnetic_order": "antiferromagnetic"}, "notes_on_the_results": {"notes": ["The plasma frequency is 6.63 eV in the ab plane and 6.03 along c, with a root mean square of 6.44. On their own k-mesh, these sums have 0.77 states per eV and atom at the Fermi level.", "The resistivity times λ is 6.71 × 10⁻¹⁶ Ω m² in the ab plane and 7.55 along c, with a harmonic mean of 6.97."]}, "run_times": {"this_property": ["r²SCAN single point with band energies, 59 runs (16 atoms, 392 k-points, spin-polarised): from 30 s (bands at 48 k-points) to 85 s (bands at 320 k-points) on 16 vCPUs (AMD EPYC), summing to 53 min.", "BoltzTraP2, band interpolation and Boltzmann transport, 5 runs (16 atoms, 36 bands): from 12 s (48 irreducible k-points) to 45 s (1,521 irreducible k-points) on 4 vCPUs (AMD EPYC), summing to 1.9 min.", "BoltzTraP2, band interpolation and Boltzmann transport, 2 runs (16 atoms, 36 bands): 3.4 min (4,059 irreducible k-points) and 16 min (11,034 irreducible k-points) on 32 vCPUs (AMD EPYC).", "Together these used 25 vCPU-hours."]}}